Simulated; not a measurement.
{"formula": "Ca2CrReO6", "space_group": "P2_1/c", "property": "band gap", "method": {"name": "HSE06, without phonons or spin–orbit coupling", "program": "dft", "known_error": "In our tests on 44 magnetic insulators of 3d metals, HSE06 missed the measured gap, mostly an edge of absorption, by 0.7 eV on average, and was usually too wide."}, "notes": ["The least direct gap is taken within one spin.", "HSE06 with spin–orbit coupling isn't set up here for magnets.", "Spin–orbit coupling, which is left out, may change this gap.", "An atomic sphere holds only a third to three quarters of a 4d or 5d ion's spin.", "Coordinates of k are in the reciprocal axes of the conventional cell.", "The remaining notes are on the crystal's structure and ground state.", "The ground state's two gaps alone don't show whether spin–orbit coupling has inverted the bands.", "The magnetic orders were compared without spin–orbit coupling, which is strong on Re, and can change which is lowest.", "r²SCAN+U can choose the wrong magnetic order, or give one to a crystal that really has none."], "caution": "Some of these results are doubtful; see the notes after them.", "structure": {"cell": {"a": 5.36, "b": 5.507, "c": 9.306, "beta": 125.23}, "sites": [["Ca", "4e", 0.2388, 0.0477, 0.7502], ["Cr", "2a", 0, 0, 0], ["Re", "2d", 0.5, 0, 0.5], ["O", "4e", 0.1667, 0.204, 0.4592], ["O", "4e", 0.249, 0.7055, 0.4553], ["O", "4e", 0.3328, 0.0218, 0.2527]], "relaxed_in": "r²SCAN+U (U = 1 eV on Cr)", "starting_structure": "a calculated one from the Materials Cloud three-dimensional crystals database, as copied in the data set Massive Atomic Diversity"}, "values": {"band_gap_eV": 1.13, "gap_type": "indirect", "valence_top_at": "zone-boundary point k = (0.5, 0, −1)", "conduction_bottom_at": "Γ", "least_direct_gap_eV": 1.28, "least_direct_gap_at": "zone-boundary point k = (0.5, 0, −1)", "band_gap_with_spin_orbit_eV": null, "sizes_of_the_largest_moments_within_atomic_spheres_μB": {"Cr": 2.36, "Re": 0.89}}, "ground_state": {"method": "r²SCAN+U", "program": "dft", "energy_above_hull_meV_per_atom": 1, "band_gap_eV": 0.0, "band_gap_with_spin_orbit_eV": 0.07, "magnetic_order": "ferrimagnetic"}, "notes_on_the_results": {"notes": ["Both edges belong to the minority spin.", "HSE06 can hold up moments and open a false gap in a compound of a 4d or 5d metal that is really a metal, as many ruthenates and molybdates are.", "The structure was relaxed as a metal's, since r²SCAN+U leaves it no gap.", "The remaining notes are on the crystal's structure and ground state.", "The crystal comes out as a metal with its U, which suits insulators: a U favours moments, and an order of charges or orbitals that would open a gap can be missed."]}, "run_times": {"this_property": ["HSE06 single point with band energies, 2 runs (20 atoms, 64 k-points, spin-polarised): 1.9 min (bands at 5 k-points) and 2.2 min (bands at 3 k-points) on 16 vCPUs (AMD EPYC)."]}}